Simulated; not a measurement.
{"formula": "Na2Nb2MoS6", "space_group": "R32", "property": "refractive index and optical absorption", "method": {"name": "r²SCAN by independent particles, moved to HSE06's gap, without excitons, local fields, phonons or spin–orbit coupling", "program": "dft", "known_error": "In our tests on 54 crystals with direct gaps over 1.2 eV, it missed the refractive index measured below the gap by 3% on average, while Abbe numbers were about a quarter too high, and absorption near the edge was often only half the measured."}, "notes": ["The onsets share the error of HSE06's gap. In our tests on 150 semiconductors to which it gave 1 to 4 eV, HSE06 missed the measured gap by 0.3 eV on average, and was up to about 1 eV too narrow in ionic ones.", "Coordinates of k are in the reciprocal axes of the conventional cell.", "The remaining notes are on the crystal's structure and ground state.", "The gap in r²SCAN is typically 20 to 30% too narrow, by our tests."], "caution": "Some of these results are doubtful; see the notes after them.", "values": {"refractive_index_at_long_wavelengths": 3.13, "electronic_permittivity": 9.81, "refractive_index_at_589_nm": 3.76, "refractive_index_at_589_nm_by_polarisation": {"across c": 4.17, "along c": 2.76}, "birefringence_at_long_wavelengths": 0.794, "birefringence_at_589_nm": 1.411, "abbe_number": null, "onset_of_direct_absorption_at_1_per_μm_eV": 1.7, "onset_above_band_gap_eV": 0.2, "onset_of_direct_absorption_at_10_per_μm_eV": 2.34, "direct_absorption_at_589_nm_per_μm": 7.4, "efficiency_of_an_ideal_solar_cell_0.5_μm_thick_by_direct_absorption_percent": 25.3}, "structure": {"cell": {"a": 5.768, "c": 21.854}, "sites": [["Na", "6c", 0, 0, 0.1675], ["Nb", "6c", 0, 0, 0.3335], ["Mo", "3a", 0, 0, 0], ["S", "18f", 0.0012, 0.3291, 0.0709]], "relaxed_in": "r²SCAN", "starting_structure": "a calculated one, made by putting other elements into a structure from the Materials Project or the Crystallography Open Database and relaxing it with the learned potential PET-OMat"}, "ground_state": {"method": "r²SCAN", "program": "dft", "energy_above_hull_meV_per_atom": 0, "magnetic_order": "none"}, "notes_on_the_results": {"notes": ["Every transition is moved up by 0.35 eV, which makes the least direct gap 1.59 eV, as in HSE06. The band gap in HSE06 is 1.50 eV, and without phonons nothing is absorbed between the two.", "The transition across r²SCAN's least direct gap, at the zone-boundary point k = (0, 0, 1.5), is forbidden or nearly so: its Kane energy 2|p|²/m is under 0.01 eV. The first transition at that point whose mean Kane energy is 1 eV or more lies 0.22 eV higher.", "Some polarisation reaches 1 per μm at 1.70 eV, and at 2.35 eV all of them do, a spread of 0.65 eV. By axis, it is first reached at 1.70 eV across c and 2.35 eV along c.", "Up to 9 eV, the mean ε₂, smoothed by 0.1 eV, has peaks of 15 at 2.8 eV and 10 at 5.9 eV.", "Light of 589 nm lies above the direct gap, so the index there is the real part of a complex one, which we haven't tested and which can change fast with the wavelength. The mean index rises by 0.3069 from 656 to 486 nm, for an Abbe number of 9.0, which doesn't count, since the crystal absorbs at or near those wavelengths.", "Sunlight (AM1.5G) offers 29.0 mA/cm² above the band gap of 1.50 eV, of which a film 500 nm thick on a mirror, with no reflection at its front, absorbs 22.9 by direct transitions. With only the radiative loss of a perfect absorber with that gap, a film's efficiency would be 25.3%."]}, "run_times": {"this_property": ["HSE06 single point with band energies (11 atoms, 108 k-points, bands at 3 k-points): 69 s on 16 vCPUs (Intel Xeon).", "r²SCAN single point with independent-particle optics (11 atoms, 108 k-points, 104 bands, k·p interpolation between the k-points): 55 s on 4 vCPUs (Intel Xeon).", "r²SCAN single point with independent-particle optics (11 atoms, 108 k-points, 1 k-point for the optics, 31 empty bands): 20 s on 4 vCPUs (Intel Xeon).", "Together these used 23 vCPU-minutes."]}}